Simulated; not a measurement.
{"formula": "H3O2", "space_group": "C2/c", "property": "orbital make-up of the electronic states", "method": {"name": "r²SCAN+rVV10, with Löwdin's projections of the states", "program": "our DFT code", "known_error": "In our tests on 61 crystals, our DFT code and VASP agreed within 0.05 eV on a centre and 1 point on a share nine times in ten, but another choice of orbitals often changes a share by 10 to 60% of itself, and typically moves a centre by 0.1 eV, or by 0.3 for an early metal's d and 0.7 for a metal's p."}, "notes": ["Our DFT code projects the states on free atoms' orbitals, made orthogonal by Löwdin's method, and our own script averages over energy, so counts and shares are approximate.", "A shell's centre is the mean energy of the middle 80% of its filled states, over all its element's atoms, and its marks are the means around their 10% and 90% points. Its count includes its share of the bonds, so a formally empty shell has one too.", "What a shell has below the lowest energy that is counted, as in the 2s bands of N, O and F, is left out, so its count can be short.", "Energies are from the valence-band top, and states are counted down to −12 eV. A shell may have gaps between its marks, so its centre is a mean and needn't be a level. Weight in a distant band can pull a mark far out, and the centre too.", "The shares of the highest filled and the lowest empty state are means over any states that are degenerate with them. Those within 0.3 eV can differ, since a flatter band nearby can outweigh that state.", "The rest of the states lies in shells that aren't named, such as most elements' outer s, or in no orbital, as between the atoms.", "The remaining notes are on the crystal's structure and ground state.", "In a crystal of molecules, the gap in r²SCAN+rVV10 was typically 35 to 45% narrower than by G₀W₀ in our tests."], "values": {"filled_shells": {"H 1s": {"electrons_per_atom": 0.3, "centre_eV": -7.26, "lower_mark_eV": -8.2, "upper_mark_eV": -4.2}, "O 2p": {"electrons_per_atom": 4.7, "centre_eV": -4.1, "lower_mark_eV": -7.9, "upper_mark_eV": -0.8}}, "shares_within_0.3_eV_of_the_valence_band_top_percent": {"O 2p": 98, "H 1s": 1, "the rest": 1}, "shares_within_0.3_eV_of_the_conduction_band_bottom_percent": {"O 2p": 75, "H 1s": 6, "the rest": 19}, "shares_of_the_highest_filled_state_percent": {"O 2p": 99, "H 1s": 1, "the rest": 1}, "shares_of_the_lowest_empty_state_percent": {"O 2p": 72, "H 1s": 8, "the rest": 20}}, "structure": {"cell": {"a": 8.556, "b": 9.246, "c": 4.324, "beta": 116.48}, "sites": [["H", "8f", 0.1069, 0.1365, 0.0758], ["H", "8f", 0.114, 0.3349, 0.6106], ["H", "8f", 0.185, 0.4735, 0.486], ["O", "8f", 0.0105, 0.1738, 0.5923], ["O", "8f", 0.1948, 0.4175, 0.6891]], "relaxed_in": "r²SCAN+rVV10", "starting_structure": "a calculated one from the Materials Cloud three-dimensional crystals database, as copied in the data set Massive Atomic Diversity"}, "ground_state": {"method": "r²SCAN+rVV10", "program": "our DFT code", "energy_above_hull_meV_per_atom": 103, "magnetic_order": "none"}, "run_times": {"this_property": ["Our DFT code, r²SCAN+rVV10 single point with density of states (20 atoms, 175 k-points, 1,400-point k-mesh for the density of states): 17 s on 16 vCPUs (Intel Xeon)."]}}